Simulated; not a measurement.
{"formula": "La(IO3)3", "space_group": "Cc", "property": "electric field gradients and quadrupole couplings", "method": {"name": "r²SCAN", "program": "dft", "known_error": "In our tests on 74 crystals, 83 quadrupole couplings of various elements lay typically 10% from the measured ones, and within 25% four times in five, though small ones can be far off."}, "notes": ["The gradients are for atoms at rest. Vzz is the tensor's principal value of largest size. A coupling is the size of eQVzz/h, for the isotope's tabulated quadrupole moment Q (Stone, IAEA, INDC(NDS)-0833, 2021). A site's number counts its element's sites in the structure's order.", "Spin–orbit coupling is left out, which can move the gradients at and beside I. In our tests it moved some heavy elements' by next to nothing, and Bi's in Bi₂Se₃ by over half.", "The remaining notes are on the crystal's structure and ground state.", "The gap in r²SCAN is typically 20 to 30% too narrow, by our tests."], "caution": "Some of these results are doubtful; see the notes after them.", "structure": {"cell": {"a": 12.546, "b": 7.112, "c": 27.928, "beta": 101.79}, "sites": [["La", "4a", 0, 0.0374, 0], ["La", "4a", 0.0561, 0.3863, 0.141], ["La", "4a", 0.2499, 0.3752, 0.8626], ["I", "4a", 0.0043, 0.3652, 0.7583], ["I", "4a", 0.0753, 0.1071, 0.3856], ["I", "4a", 0.1703, 0.1075, 0.2626], ["I", "4a", 0.1776, 0.4912, 0.9777], ["I", "4a", 0.1857, 0.0888, 0.6132], ["I", "4a", 0.3251, 0.4068, 0.7355], ["I", "4a", 0.3662, 0.4431, 0.1147], ["I", "4a", 0.3791, 0.0305, 0.0248], ["I", "4a", 0.3997, 0.142, 0.3853], ["O", "4a", 0.0385, 0.0995, 0.2791], ["O", "4a", 0.068, 0.0707, 0.0965], ["O", "4a", 0.0981, 0.5004, 0.3044], ["O", "4a", 0.0986, 0.4911, 0.9147], ["O", "4a", 0.1059, 0.2862, 0.625], ["O", "4a", 0.1249, 0.1194, 0.8715], ["O", "4a", 0.129, 0.1034, 0.1957], ["O", "4a", 0.1398, 0.1269, 0.4497], ["O", "4a", 0.1571, 0.2499, 0.9939], ["O", "4a", 0.1838, 0.4764, 0.7144], ["O", "4a", 0.191, 0.1286, 0.5498], ["O", "4a", 0.2072, 0.138, 0.7748], ["O", "4a", 0.2279, 0.3707, 0.1135], ["O", "4a", 0.2617, 0.2414, 0.3666], ["O", "4a", 0.3027, 0.4577, 0.9548], ["O", "4a", 0.34, 0.4798, 0.7984], ["O", "4a", 0.3485, 0.4857, 0.0489], ["O", "4a", 0.3623, 0.3087, 0.634], ["O", "4a", 0.368, 0.1054, 0.883], ["O", "4a", 0.3801, 0.392, 0.2082], ["O", "4a", 0.383, 0.1005, 0.0883], ["O", "4a", 0.3893, 0.1043, 0.2869], ["O", "4a", 0.414, 0.1749, 0.4512], ["O", "4a", 0.4483, 0.4852, 0.9006], ["O", "4a", 0.4634, 0.0316, 0.708], ["O", "4a", 0.4727, 0.161, 0.5462], ["O", "4a", 0.4778, 0.1911, 0.0085]], "relaxed_in": "r²SCAN", "starting_structure": "a measured one from the Crystallography Open Database"}, "values": {"sites": {"La1": {"Vzz_1e21_V_per_m2": -6.91, "asymmetry": 0.36, "isotope": "139La", "quadrupole_coupling_size_MHz": 34.4, "highest_NQR_line_MHz": 7.28}, "La2": {"Vzz_1e21_V_per_m2": -5.62, "asymmetry": 0.99, "isotope": "139La", "quadrupole_coupling_size_MHz": 28.0, "highest_NQR_line_MHz": 5.37}, "La3": {"Vzz_1e21_V_per_m2": 9.4, "asymmetry": 0.56, "isotope": "139La", "quadrupole_coupling_size_MHz": 46.8, "highest_NQR_line_MHz": 9.71}, "I1": {"Vzz_1e21_V_per_m2": -53.1, "asymmetry": 0.14, "Vzz_axis": "at 54° to its shortest bond (to O)", "isotope": "127I", "quadrupole_coupling_size_MHz": 884, "highest_NQR_line_MHz": 264}, "I2": {"Vzz_1e21_V_per_m2": -56.4, "asymmetry": 0.17, "Vzz_axis": "at 59° to its shortest bond (to O)", "isotope": "127I", "quadrupole_coupling_size_MHz": 939, "highest_NQR_line_MHz": 280}, "I3": {"Vzz_1e21_V_per_m2": -52.6, "asymmetry": 0.05, "Vzz_axis": "at 59° to its shortest bond (to O)", "isotope": "127I", "quadrupole_coupling_size_MHz": 875, "highest_NQR_line_MHz": 262}, "I4": {"Vzz_1e21_V_per_m2": -55.2, "asymmetry": 0.16, "Vzz_axis": "at 60° to its shortest bond (to O)", "isotope": "127I", "quadrupole_coupling_size_MHz": 918, "highest_NQR_line_MHz": 274}, "I5": {"Vzz_1e21_V_per_m2": -56.1, "asymmetry": 0.18, "Vzz_axis": "at 60° to its shortest bond (to O)", "isotope": "127I", "quadrupole_coupling_size_MHz": 932, "highest_NQR_line_MHz": 278}, "I6": {"Vzz_1e21_V_per_m2": -55.3, "asymmetry": 0.11, "Vzz_axis": "at 61° to its shortest bond (to O)", "isotope": "127I", "quadrupole_coupling_size_MHz": 920, "highest_NQR_line_MHz": 275}, "I7": {"Vzz_1e21_V_per_m2": -57.1, "asymmetry": 0.07, "Vzz_axis": "at 57° to its shortest bond (to O)", "isotope": "127I", "quadrupole_coupling_size_MHz": 950, "highest_NQR_line_MHz": 285}, "I8": {"Vzz_1e21_V_per_m2": -55.1, "asymmetry": 0.16, "Vzz_axis": "at 61° to its shortest bond (to O)", "isotope": "127I", "quadrupole_coupling_size_MHz": 916, "highest_NQR_line_MHz": 273}, "I9": {"Vzz_1e21_V_per_m2": -56.4, "asymmetry": 0.07, "Vzz_axis": "at 59° to its shortest bond (to O)", "isotope": "127I", "quadrupole_coupling_size_MHz": 938, "highest_NQR_line_MHz": 281}, "O1": {"Vzz_1e21_V_per_m2": 13.9, "asymmetry": 0.33, "isotope": "17O", "quadrupole_coupling_size_MHz": 8.6, "highest_NQR_line_MHz": 2.53}, "O2": {"Vzz_1e21_V_per_m2": 13.1, "asymmetry": 0.06, "isotope": "17O", "quadrupole_coupling_size_MHz": 8.1, "highest_NQR_line_MHz": 2.43}, "O3": {"Vzz_1e21_V_per_m2": 13.2, "asymmetry": 0.24, "isotope": "17O", "quadrupole_coupling_size_MHz": 8.17, "highest_NQR_line_MHz": 2.42}, "O4": {"Vzz_1e21_V_per_m2": 14.4, "asymmetry": 0.2, "isotope": "17O", "quadrupole_coupling_size_MHz": 8.9, "highest_NQR_line_MHz": 2.65}, "O5": {"Vzz_1e21_V_per_m2": 15.1, "asymmetry": 0.16, "isotope": "17O", "quadrupole_coupling_size_MHz": 9.36, "highest_NQR_line_MHz": 2.79}, "O6": {"Vzz_1e21_V_per_m2": 15.0, "asymmetry": 0.17, "isotope": "17O", "quadrupole_coupling_size_MHz": 9.28, "highest_NQR_line_MHz": 2.77}, "O7": {"Vzz_1e21_V_per_m2": 13.6, "asymmetry": 0.25, "isotope": "17O", "quadrupole_coupling_size_MHz": 8.42, "highest_NQR_line_MHz": 2.5}, "O8": {"Vzz_1e21_V_per_m2": 14.5, "asymmetry": 0.08, "isotope": "17O", "quadrupole_coupling_size_MHz": 8.97, "highest_NQR_line_MHz": 2.69}, "O9": {"Vzz_1e21_V_per_m2": 14.3, "asymmetry": 0.26, "isotope": "17O", "quadrupole_coupling_size_MHz": 8.83, "highest_NQR_line_MHz": 2.61}, "O10": {"Vzz_1e21_V_per_m2": 14.3, "asymmetry": 0.07, "isotope": "17O", "quadrupole_coupling_size_MHz": 8.83, "highest_NQR_line_MHz": 2.65}, "O11": {"Vzz_1e21_V_per_m2": 14.8, "asymmetry": 0.04, "isotope": "17O", "quadrupole_coupling_size_MHz": 9.18, "highest_NQR_line_MHz": 2.75}, "O12": {"Vzz_1e21_V_per_m2": 14.9, "asymmetry": 0.27, "isotope": "17O", "quadrupole_coupling_size_MHz": 9.25, "highest_NQR_line_MHz": 2.74}, "O13": {"Vzz_1e21_V_per_m2": 15.3, "asymmetry": 0.03, "isotope": "17O", "quadrupole_coupling_size_MHz": 9.48, "highest_NQR_line_MHz": 2.84}, "O14": {"Vzz_1e21_V_per_m2": 13.7, "asymmetry": 0.2, "isotope": "17O", "quadrupole_coupling_size_MHz": 8.51, "highest_NQR_line_MHz": 2.53}, "O15": {"Vzz_1e21_V_per_m2": 14.6, "asymmetry": 0.12, "isotope": "17O", "quadrupole_coupling_size_MHz": 9.02, "highest_NQR_line_MHz": 2.7}, "O16": {"Vzz_1e21_V_per_m2": 15.0, "asymmetry": 0.11, "isotope": "17O", "quadrupole_coupling_size_MHz": 9.26, "highest_NQR_line_MHz": 2.77}, "O17": {"Vzz_1e21_V_per_m2": 14.2, "asymmetry": 0.27, "isotope": "17O", "quadrupole_coupling_size_MHz": 8.77, "highest_NQR_line_MHz": 2.59}, "O18": {"Vzz_1e21_V_per_m2": 13.2, "asymmetry": 0.29, "isotope": "17O", "quadrupole_coupling_size_MHz": 8.19, "highest_NQR_line_MHz": 2.42}, "O19": {"Vzz_1e21_V_per_m2": 14.6, "asymmetry": 0.02, "isotope": "17O", "quadrupole_coupling_size_MHz": 9.05, "highest_NQR_line_MHz": 2.71}, "O20": {"Vzz_1e21_V_per_m2": 14.6, "asymmetry": 0.41, "isotope": "17O", "quadrupole_coupling_size_MHz": 9.03, "highest_NQR_line_MHz": 2.63}, "O21": {"Vzz_1e21_V_per_m2": 14.5, "asymmetry": 0.22, "isotope": "17O", "quadrupole_coupling_size_MHz": 8.95, "highest_NQR_line_MHz": 2.66}, "O22": {"Vzz_1e21_V_per_m2": 14.7, "asymmetry": 0.29, "isotope": "17O", "quadrupole_coupling_size_MHz": 9.12, "highest_NQR_line_MHz": 2.69}, "O23": {"Vzz_1e21_V_per_m2": 14.2, "asymmetry": 0.26, "isotope": "17O", "quadrupole_coupling_size_MHz": 8.79, "highest_NQR_line_MHz": 2.6}, "O24": {"Vzz_1e21_V_per_m2": 13.1, "asymmetry": 0.02, "isotope": "17O", "quadrupole_coupling_size_MHz": 8.12, "highest_NQR_line_MHz": 2.44}, "O25": {"Vzz_1e21_V_per_m2": 14.0, "asymmetry": 0.06, "isotope": "17O", "quadrupole_coupling_size_MHz": 8.64, "highest_NQR_line_MHz": 2.59}, "O26": {"Vzz_1e21_V_per_m2": 14.7, "asymmetry": 0.14, "isotope": "17O", "quadrupole_coupling_size_MHz": 9.09, "highest_NQR_line_MHz": 2.72}, "O27": {"Vzz_1e21_V_per_m2": 14.2, "asymmetry": 0.24, "isotope": "17O", "quadrupole_coupling_size_MHz": 8.81, "highest_NQR_line_MHz": 2.61}}}, "ground_state": {"method": "r²SCAN", "program": "dft", "energy_above_hull_meV_per_atom": 0, "magnetic_order": "none"}, "notes_on_the_results": {"notes": ["By Löwdin's projections, I2's p orbital along the axis of Vzz holds 1.16 electrons, and the two across it 0.84 each on average; I7's p orbital along the axis of Vzz holds 1.16 electrons, and the two across it 0.83 each on average; I9's p orbital along the axis of Vzz holds 1.15 electrons, and the two across it 0.83 each on average. These counts move charge from anions to cations, so they compare only between sites with like neighbours, and to about 0.03 electron. In our tests such counts followed large changes of a gradient, but not always those of about 10%.", "Where the asymmetry is near 1, Vzz's sign and axis say little."]}, "run_times": {"this_property": ["r²SCAN single point with electric field gradients (78 atoms, 36 k-points): 2.9 min on 16 vCPUs (Intel Xeon).", "r²SCAN single point (78 atoms, 36 k-points): 5.5 min on 16 vCPUs (Intel Xeon).", "Together these used 2.2 vCPU-hours."]}}